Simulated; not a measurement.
{"what": "The passage of one Ag atom through monolayer 1H-MoS₂ with no defect, at 6% biaxial tension.", "series": ["Metals through monolayer 1H-MoS₂ with no defect, at 6% biaxial tension (the metal changes)", "Ag through monolayer 1H-MoS₂ with no defect, under biaxial tension (the strain changes)"], "method": "Plane-wave PAW DFT in our DFT code, with a smooth cutoff about 450 eV, Gaussian smearing of 0.01 eV, a dipole correction and a search for lower electronic states at each minimum and top. Structures, and every value that names no other method, are from r²SCAN+rVV10 on Γ alone, at its own lattice constant. The values of HSE06+rVV10, rev-vdW-DF2, RPBE are single points at those structures, and not their own minima or saddles. HSE06's rVV10 has our DFT code's own fitted damping. RPBE has no dispersion. Each value under energies includes the change that r²SCAN+rVV10 gave on a Γ-centred 3×3 k-mesh. The periodic cell is neutral, with one guest, and the sheet free-standing, with no substrate, metal film or field. Energies are static, with no zero-point or thermal terms, and with collinear spin and no spin–orbit coupling.", "search": "The learned potential PET-MAD-S 1.6 proposed the structures: it dropped the atom on up to ten spots of each face (or of one, where they're alike) and put it at 16 random places in the sheet, all within 2.5 Å of the cell's middle, and relaxed 9 ways through, of which 2 had their minima relaxed in DFT. The minima and tops given here were then relaxed in r²SCAN+rVV10, with every atom free and the cell fixed, the tops by a climbing elastic band. The atom was also dropped on any of the usual sites that those lacked in r²SCAN+rVV10 itself. The path is the lowest over all those hops, which may be joined through copies by symmetry. Hops that looked far lower than the highest weren't climbed. No path was tried on which the atom stays behind in place of one of the sheet's, so a lower route may exist. Bands were split at their relaxed dips, which then count as stops. The landings and the path were chosen on the coarser k-mesh. In choosing the deepest minimum, one more within 0.15 eV of the lowest was also compared on the finer one.", "lab_check": "The barriers are unchecked, as we found no measured one for a metal's passage through a known opening. Against related measurements, mostly on supported sheets or bulk crystals, r²SCAN+rVV10 missed two of our marks. Taking a top under the free atom's energy plus 0.3 eV as passable, it gave 4 of 5 reported outcomes (3 of them inferred with DFT's help), but not the only one that was blocked, Au at bilayer silica. For K on graphene it gave a binding 46% (0.46 eV) stronger, and a height just over 7% lower, than those on graphite, against marks of 25% and 7%. It met our marks on 6 bond lengths in graphene's holes (1.2% off on average; 4 are EXAFS fits of N-doped carbon powders) and on adatoms' sites and magnetism (5 of 6 right, but not Co's site).", "known_errors": "The search can miss a lower path or minimum. A second one, with other random starts and twice the effort, moved 5 of 58 random cases' barriers by over 0.1 eV: one down by 0.4 eV (53%), and four up by 8 to 14%. Another learned potential led DFT to a barrier over 0.1 eV lower in 2 of 27 (by 4 to 5%), and to such a deeper minimum in 1 of 28 (by 7% of its binding). Cells about twice as large moved 10 barriers by 0.05 eV on average (1.5% of their mean, but 45% of the smallest), and their binding energies by up to 7%, though the cases that depend most on the k-mesh weren't among them. In 4 cases VASP, on the same structures, differed by up to 0.02 eV in the barrier (at most 8%) and up to 0.13 eV in the binding energy (29% of that one).", "definitions": "A minimum counts if the guest has pulled none of the sheet's atoms from its place, or else only where no other was found. A landing is the lowest such one that an atom dropped from that side relaxed into, which can lie within the sheet, or at which the proposed paths stopped at over 2.1 Å from the middle on that side, if the way from there has the same top. A barrier is the path's top over that landing, so it leaves out the energy to get away again afterwards. The binding energy is the free atom's and the empty sheet's, less that of the deepest minimum that counts, which needn't lie on the path. A height is over the sheet's middle plane, as that lies about the atom. The solid metal is fcc Ag.", "empty_sheet": {"cell": "Mo27S54", "unstrained_lattice_constant_A": 3.172, "faces_are_alike": true, "widest_straight_channel_radius_to_the_nuclei_A": 1.94, "cell_moment_muB": {"r²SCAN+rVV10": 0.0, "HSE06+rVV10": 0.0, "rev-vdW-DF2": 0.0, "RPBE": 0.0}, "highest_filled_and_lowest_empty_level_from_the_upper_vacuum_eV": {"r²SCAN+rVV10": [-5.82, -5.29], "HSE06+rVV10": [-6.12, -5.25]}}, "free_atom_moment_muB": {"r²SCAN+rVV10": 1.0, "HSE06+rVV10": 1.0, "rev-vdW-DF2": 1.0, "RPBE": 1.0}, "energies": {"barrier_from_above_eV": {"r²SCAN+rVV10": 2.46, "HSE06+rVV10": 2.32, "rev-vdW-DF2": 2.47, "RPBE": 2.65}, "binding_energy_eV": {"r²SCAN+rVV10": 1.43, "HSE06+rVV10": 1.58, "rev-vdW-DF2": 0.99, "RPBE": 0.35}, "top_over_the_free_atom_eV": {"r²SCAN+rVV10": 1.02, "HSE06+rVV10": 0.74, "rev-vdW-DF2": 1.47, "RPBE": 2.3}, "deepest_minimum_over_the_solid_metal_eV": {"r²SCAN+rVV10": 1.73}, "top_over_the_solid_metal_eV": {"r²SCAN+rVV10": 4.19}}, "agreement": {"barrier_from_above": "The 4 functionals span 0.33 eV (13% of r²SCAN+rVV10's value), and agree on the sign.", "binding_energy": "The 4 functionals span 1.23 eV (86% of r²SCAN+rVV10's value), and agree on the sign.", "top_over_the_free_atom": "The 4 functionals span 1.56 eV (153% of r²SCAN+rVV10's value), and agree on the sign."}, "rates": {"about": "log₁₀ of the passages a second of an atom at the upper landing, by Arrhenius's law with an assumed, and not calculated, attempt frequency of 10¹³ per second. It leaves out getting away on the far side, and the atom's leaving by easier ways.", "at_100_C": {"r²SCAN+rVV10": -20.2, "HSE06+rVV10": -18.3, "rev-vdW-DF2": -20.4, "RPBE": -22.8, "spread_in_decades": 4.5}, "at_400_C": {"r²SCAN+rVV10": -5.4, "HSE06+rVV10": -4.4, "rev-vdW-DF2": -5.5, "RPBE": -6.8, "spread_in_decades": 2.5}}, "landing_from_above": {"height_A": 3.09, "nearest_neighbours_A": {"S": [2.56, 2.56, 2.56], "Mo": [3.1]}, "guest_hirshfeld_moment_muB": 0.0, "guest_bader_charge_e": 0.56, "largest_move_of_a_sheet_atom_A": 0.06, "cell_moment_muB": {"r²SCAN+rVV10": 1.0, "HSE06+rVV10": 1.0, "rev-vdW-DF2": 1.0, "RPBE": 1.0}, "about_the_moments": "On the finer k-mesh r²SCAN+rVV10 gives the cell 0.56 μB, so these moments, and the splitting of any levels, come partly from the coarser one.", "highest_filled_and_lowest_empty_level_from_the_upper_vacuum_eV": {"r²SCAN+rVV10": [-5.06, -4.91], "HSE06+rVV10": [-5.32, -4.87]}}, "top_of_the_path": {"height_A": 2.23, "nearest_neighbours_A": {"S": [2.36, 2.5, 2.51], "Mo": [2.94]}, "guest_hirshfeld_moment_muB": 0.0, "guest_bader_charge_e": 0.44, "sheet_bonds_opened": ["Mo–S from 2.45 to 4.42 Å", "Mo–S from 2.45 to 3.09 Å"], "sheet_bonds_made": ["Mo–S from 4.16 to 2.66 Å"], "largest_move_of_a_sheet_atom_A": 1.29, "cell_moment_muB": {"r²SCAN+rVV10": 1.0, "HSE06+rVV10": 1.0, "rev-vdW-DF2": 1.0, "RPBE": 1.0}, "highest_filled_and_lowest_empty_level_from_the_upper_vacuum_eV": {"r²SCAN+rVV10": [-5.61, -5.31], "HSE06+rVV10": [-6.03, -5.34]}, "energy_of_bending_the_sheet_alone_eV": 3.98}, "path": {"about": "From above to below, in r²SCAN+rVV10, without the finer mesh. Energies count from the landing from above, and the images' include the smearing's entropy.", "steps": [{"minimum_eV": 0.0, "height_A": 3.09, "nearest_neighbours_A": {"S": [2.56, 2.56, 2.56], "Mo": [3.1]}}, {"hop": "climbed", "top_eV": 2.57, "images_height_A": [3.1, 2.49, 2.23, 0.7, -0.28, -1.51, -2.03, -2.36, -3.1], "images_eV": [0.0, 1.25, 2.57, 2.34, 2.37, 2.36, 2.29, 1.62, 0.0], "images_cell_moment_muB": [1.0, 1.0, 1.0, 1.0, 1.0, 1.0, 1.0, 1.0, 1.0]}, {"minimum_eV": 0.0, "height_A": -3.09, "nearest_neighbours_A": {"S": [2.56, 2.56, 2.56], "Mo": [3.1]}}]}, "structures": {"about": "Cartesian positions in Å, from r²SCAN+rVV10, of the guest and of 24 of the sheet's atoms about its way.", "cell": [[15.132, 8.737, 0.0], [-15.132, 8.737, 0.0], [0.0, 0.0, 17.0]], "empty": ["Mo 5.04 -0.97 0.00", "Mo 3.36 1.94 0.00", "Mo 0.00 1.94 0.00", "S 1.68 0.97 1.50", "S 1.68 0.97 -1.50", "Mo -3.36 -3.88 0.00", "S -1.68 -4.85 1.50", "S -1.68 -4.85 -1.50", "Mo 0.00 -3.88 0.00", "S 1.68 -4.85 1.50", "S 1.68 -4.85 -1.50", "Mo -1.68 -0.97 0.00", "S 0.00 -1.94 1.50", "S 0.00 -1.94 -1.50", "Mo 3.36 -3.88 0.00", "Mo 1.68 -0.97 0.00", "S 3.36 -1.94 1.50", "S 3.36 -1.94 -1.50", "Mo -5.04 -0.97 0.00", "S -3.36 -1.94 1.50", "S -3.36 -1.94 -1.50", "Mo -3.36 1.94 0.00", "S -1.68 0.97 1.50", "S -1.68 0.97 -1.50"], "landing_from_above": ["Ag 1.69 -0.97 3.11", "Mo 5.07 -0.96 0.01", "Mo 3.39 1.96 0.01", "Mo -0.03 1.96 0.01", "S 1.68 1.02 1.50", "S 1.68 0.98 -1.47", "Mo -3.36 -3.88 0.00", "S -1.69 -4.87 1.50", "S -1.68 -4.86 -1.50", "Mo 0.00 -3.91 0.01", "S 1.68 -4.87 1.50", "S 1.68 -4.87 -1.49", "Mo -1.71 -0.96 0.01", "S -0.05 -1.97 1.50", "S -0.01 -1.95 -1.47", "Mo 3.37 -3.91 0.01", "Mo 1.68 -0.97 0.00", "S 3.41 -1.97 1.50", "S 3.37 -1.95 -1.47", "Mo -5.06 -0.97 0.00", "S -3.38 -1.94 1.50", "S -3.37 -1.94 -1.50", "Mo -3.38 1.95 0.00", "S -1.70 0.98 1.50", "S -1.70 0.98 -1.49"], "top_of_the_path": ["Ag 0.01 -3.62 2.30", "Mo 5.03 -0.96 0.03", "Mo 3.36 2.02 0.00", "Mo 0.00 2.04 0.01", "S 1.71 1.15 1.54", "S 1.67 0.99 -1.45", "Mo -3.55 -3.92 -0.01", "S -1.90 -4.98 1.44", "S -2.00 -4.97 -1.58", "Mo 0.01 -5.15 -0.21", "S 1.91 -5.01 1.45", "S 1.99 -4.97 -1.59", "Mo -1.68 -0.85 0.14", "S 0.00 -1.28 1.93", "S 0.00 -2.16 -1.00", "Mo 3.53 -3.90 -0.01", "Mo 1.70 -0.86 0.15", "S 3.39 -1.96 1.54", "S 3.33 -1.92 -1.43", "Mo -5.03 -0.96 0.02", "S -3.38 -1.96 1.53", "S -3.33 -1.93 -1.43", "Mo -3.36 2.02 -0.01", "S -1.71 1.15 1.53", "S -1.66 1.00 -1.45"]}, "run_times": ["relaxation with r²SCAN+rVV10 in our DFT code (3 atoms): 6 s on 8 vCPUs (AMD EPYC).", "starting structures, relaxed by the learned potential PET-MAD-S 1.6 (81 atoms): 42 s on 4 vCPUs (AMD EPYC).", "r²SCAN+rVV10 relaxations in our DFT code, with searches for lower electronic states, 9 runs (81 to 82 atoms): 99 to 645 s each on 16 vCPUs (AMD EPYC, Intel Xeon).", "a search for resting places and paths, by the learned potential PET-MAD-S 1.6 (82 atoms): 512 s on 8 vCPUs (Intel Xeon).", "r²SCAN+rVV10 climbing elastic band in our DFT code, with a search for lower electronic states at its top, 4 runs (82 atoms): 688 to 5,979 s each on 16 vCPUs (AMD EPYC).", "single points in our DFT code, with searches for lower electronic states, by r²SCAN+rVV10, rev-vdW-DF2, RPBE, 5 runs (1 to 82 atoms): 30 to 8,673 s each on 16 vCPUs (AMD EPYC, AMD EPYC 9755, Intel Xeon).", "HSE06+rVV10 single point in our DFT code, started from r²SCAN+rVV10's, with searches for lower electronic states, 3 runs (1 to 82 atoms): 14 to 109 s each on one H100.", "single points in our DFT code, with searches for lower electronic states, by r²SCAN+rVV10 (81 atoms): 406 s on 16 vCPUs (AMD EPYC).", "HSE06+rVV10 single point in our DFT code, started from r²SCAN+rVV10's, with searches for lower electronic states (81 atoms): 60 s on one H200.", "r²SCAN+rVV10 relaxation of the solid metal in our DFT code (1 atoms): 7 s on 8 vCPUs (AMD EPYC)."]}